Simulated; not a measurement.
{"formula": "Ca2Ni2Ga", "space_group": "C2/c", "property": "orbital make-up of the electronic states", "method": {"name": "r²SCAN, with Löwdin's projections of the states", "program": "our DFT code", "known_error": "In our tests on 61 crystals, our DFT code and VASP agreed within 0.05 eV on a centre and 1 point on a share nine times in ten, but another choice of orbitals often changes a share by 10 to 60% of itself, and typically moves a centre by 0.1 eV, or by 0.3 for an early metal's d and 0.7 for a metal's p."}, "notes": ["Our DFT code projects the states on free atoms' orbitals, made orthogonal by Löwdin's method, and our own script averages over energy, so counts and shares are approximate.", "A shell's centre is the mean energy of the middle 80% of its filled states, over all its element's atoms, and its marks are the means around their 10% and 90% points. Its count includes its share of the bonds, so a formally empty shell has one too.", "Energies are from the Fermi level, and states are counted down to −12 eV, or −17 for Ga 4s and Ga 4p. A shell may have gaps between its marks, so its centre is a mean and needn't be a level. Weight in a distant band can pull a mark far out, and the centre too.", "Densities of states are of both spins, and are converged to about 5%, except beside narrow peaks and in dips. Those at the Fermi level are averaged over about 0.1 eV, so beside a steep edge they take in its tail.", "The rest of the states lies in shells that aren't named, such as most elements' outer s, or in no orbital, as between the atoms. Most metals' empty p shells aren't projected on, so their neighbours' counts and shares take in part of that weight.", "The empty d shell of Ca is projected on for the shares, and not for the counts.", "The d shell of Ca is wide enough to take in part of the neighbours' states, so its weight at the Fermi level can be too high."], "values": {"filled_shells": {"Ni 3d": {"electrons_per_atom": 9.0, "centre_eV": -1.56, "lower_mark_eV": -2.4, "upper_mark_eV": -0.8}, "Ga 4s": {"electrons_per_atom": 1.5, "centre_eV": -6.45, "lower_mark_eV": -7.7, "upper_mark_eV": -2.1}, "Ga 4p": {"electrons_per_atom": 3.0, "centre_eV": -2.37, "lower_mark_eV": -4.1, "upper_mark_eV": -0.3}}, "states_at_the_fermi_level_per_eV_per_atom": 0.39, "mean_states_per_eV_per_atom_in_ranges_from_the_fermi_level": {"−1.5 to 0 eV": 1.46, "−0.3 to 0 eV": 0.58, "0 to 0.3 eV": 0.29, "0 to 1.5 eV": 0.53}, "shares_at_the_fermi_level_percent": {"Ni 3d": 34, "Ga 4p": 32, "Ca 3d": 19, "Ga 4s": 1, "the rest": 13}, "states_at_the_fermi_level_per_eV_per_atom_of_its_element": {"Ca 3d": 0.19, "Ni 3d": 0.34, "Ga 4s": 0.025, "Ga 4p": 0.63}}, "structure": {"cell": {"a": 9.274, "b": 5.584, "c": 7.517, "beta": 101.97}, "sites": [["Ca", "8f", 0.1496, 0.132, 0.1485], ["Ni", "8f", 0.1307, 0.3648, 0.5031], ["Ga", "4e", 0, 0.6146, 0.25]], "relaxed_in": "r²SCAN", "starting_structure": "a calculated one from the Alexandria database"}, "ground_state": {"method": "r²SCAN", "program": "our DFT code", "energy_above_hull_meV_per_atom": 0, "magnetic_order": "none"}, "notes_on_the_results": {"notes": ["Within 1.5 eV of the Fermi level the density of states, per eV and atom and averaged over about 0.1 eV, is highest (4.36) at −1.40 eV. It stays above half of that from −1.88 to −1.23 eV, which reaches beyond those 1.5 eV. Within 1.5 eV of the Fermi level it is lowest (0.25) at +0.10 eV."]}, "run_times": {"this_property": ["Our DFT code, r²SCAN single point with density of states, 2 runs (10 atoms, 320 k-points, 1,764-point k-mesh for the density of states): 31 to 32 s each on 16 vCPUs (AMD EPYC).", "Of these, the runs added for the analysis of the shells (methods run: r²SCAN) used 8.3 vCPU-minutes.", "Of these, the runs added for the analysis of the Fermi level (methods run: r²SCAN) used 8.5 vCPU-minutes.", "A calculation may also rest on runs that weren't added for it."]}}